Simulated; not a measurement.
{"material": "amorphous SiO₂/largely crystalline HfO₂ with an oxide layer of 75% Nb and 25% La", "family": "dipole layers between amorphous silica and largely crystalline hafnia", "design": {"dopant": "Nb", "codopant": "La", "share": 25}, "added_cations_1e14_per_cm2": {"La": 1.81, "Nb": 5.44}, "method": "Learned potentials made this structure. NEP89 quenched the two films, and PET-MAD relaxed them, and then, with every mass set to 25 u, melted the middle of the stack at 5000 K, held it at 3200 K for 4.5 ps, cooled it to 1400 K in 9 ps and then to 100 K, and relaxed it. r²SCAN at 500 eV (PAW, Γ point, dipole correction) then relaxed it for up to 12 steps, towards 0.12 eV/Å. Atoms tagged 0 stayed where the potentials put them, and those tagged 2 moved as one body. The undoped stacks' and crystalline oxides' values were calculated beforehand in the DFT code, with the same PAW files. A threshold shift is the vacuum step of a blank, which is the same stack with a layer of HfO₂, less this stack's.", "check_against_measurements": "This method missed its check: for six elements, differences between mean shifts were 0.32 V off, where 0.25 was allowed and predicting no change gives 0.44. That supports a large change's direction, and not its size. The other quantities are unchecked. No measured shift was compared for Nb.", "limits": "There is no silicon channel, gate metal or fixed charge, and the layer was put at the interface by hand. The potentials have no explicit long-range electrostatics. PET-MAD's energies favour large dipoles more than r²SCAN's do, so it probably exaggerates differences between layers. The slab's free faces can set its gap. The melt's height is fixed by an assumed volume for each oxide, which the added thickness mostly repeats.", "note": "This is one small glass. Its step scatters from glass to glass by 0.6 to 1.2 V, depending on the layer, so only the mean of many is a prediction. A state's shares are as the DFT code divides it among the atoms, and another division would give other shares.", "zero_of_the_shifts": "The blank only adds HfO₂ to HfO₂, which should shift nothing, yet its vacuum step lies 0.26 ± 0.05 V from that of the stack with no layer, for an unknown cause. So the zero of these shifts is unsure by about that much, and those from the blank were mostly more negative than the measured ones. This layer's mean shift is negative from the blank and positive from the stack with no layer, so the calculation doesn't show which way it moves a threshold.", "threshold_shift_of_all_cells_V": {"mean": -0.256, "standard_error": 0.071, "cells": 127, "mean_from_the_stack_with_no_layer": 0.009}, "r2SCAN": {"vacuum_step_hafnia_less_silica_eV": -1.265, "slab_gap_eV": 3.107, "highest_filled_state_shares": {"Si": 0.0, "O": 0.95, "Hf": 0.05, "Nb": 0.0, "La": 0.0}, "lowest_empty_state_shares": {"Si": 0.01, "O": 0.33, "Hf": 0.01, "Nb": 0.63, "La": 0.02}, "threshold_shift_V": -0.518, "largest_force_left_eV_per_angstrom": 0.092, "dopants": {"La": {"effective_coordination_number": 4.87, "oxygen_bond_angstrom": 2.412, "share_of_its_oxygens_on_Si": 0.4, "share_of_its_oxygens_on_Hf": 0.4}, "Nb": {"effective_coordination_number": 4.61, "oxygen_bond_angstrom": 1.909, "share_of_its_oxygens_on_Si": 0.39, "share_of_its_oxygens_on_Hf": 0.26}}, "Si_O_Si_bridges": 42, "oxygens_on_one_Si": 12, "O_O_bonds": 0}, "structure_from_the_learned_potentials": {"cell_angstrom": [10.5, 10.5, 30.0], "elements": "Si Si Si O O Si O Si O O O O O Si O Si O Si O O O Si O O Si O O O O O Si Si Si O Si Si O Si O O O O Si O Si O O O O O Si Si O O O Si Si O O O Si O O Si O O O O O O O O O O Hf O Hf Hf Hf O O Hf O O O O O O Hf Hf O Hf Hf O O Hf Hf O O Hf Hf Hf O O O Hf O Hf O Hf Hf O O O O O Hf O O Hf O O O O O O O O O O Hf O O O O O Hf O O Hf O O O Hf Nb O O Nb Nb O O O O O O O Nb Nb La O O O Nb O O O O O La O", "tags": "01111111100001010101110111110010001100111110011111000000000100001001011121112222112112211221212212122121211122121112112211112121121122212122222111111111111111111111111111", "positions_angstrom": [[6.223, 4.49, 6.637], [6.017, 4.445, 9.759], [8.322, 2.545, 10.768], [3.74, 3.449, 13.023], [6.074, 5.507, 15.06], [1.093, 5.686, 10.813], [0.878, 5.052, 9.361], [4.822, 5.934, 16.016], [0.226, 8.936, 11.465], [4.187, 0.811, 5.987], [7.568, 8.087, 6.088], [6.368, 3.982, 8.165], [7.666, 4.291, 5.889], [3.374, 6.896, 13.609], [9.73, 7.758, 7.57], [3.275, 0.444, 11.531], [4.166, 2.169, 8.181], [4.157, 9.717, 14.22], [9.373, 4.705, 7.824], [8.94, 2.448, 12.285], [10.19, 1.662, 14.911], [7.446, 4.804, 14.629], [4.89, 8.663, 6.442], [7.973, 5.376, 13.175], [8.843, 6.412, 12.254], [6.072, 6.046, 10.072], [8.114, 7.066, 10.959], [6.597, 9.092, 10.567], [3.679, 10.112, 8.28], [10.27, 10.38, 7.297], [7.234, 10.266, 9.57], [9.988, 9.17, 8.311], [6.169, 7.696, 6.897], [6.127, 0.39, 8.462], [6.806, 7.51, 10.063], [3.736, 4.506, 11.839], [9.416, 6.224, 5.54], [9.2, 7.764, 6.035], [9.599, 3.13, 9.979], [2.083, 4.619, 11.531], [8.58, 4.973, 15.81], [9.292, 7.574, 13.305], [1.488, 8.688, 10.428], [8.571, 9.499, 8.988], [10.389, 3.931, 8.836], [4.222, 8.246, 13.574], [7.811, 1.067, 10.365], [7.119, 3.618, 10.635], [1.802, 7.103, 10.558], [0.617, 4.778, 14.35], [9.216, 4.729, 6.194], [3.746, 9.859, 6.66], [6.428, 7.874, 8.521], [5.076, 3.48, 6.032], [2.205, 9.547, 6.12], [0.645, 10.102, 5.964], [0.906, 2.618, 6.294], [0.977, 9.071, 8.931], [0.717, 1.18, 5.492], [4.56, 4.138, 10.472], [3.995, 2.358, 6.561], [5.842, 6.102, 6.599], [2.51, 2.918, 6.169], [4.596, 0.791, 8.943], [4.496, 0.87, 10.531], [0.59, 2.769, 7.914], [10.373, 3.712, 5.618], [2.765, 9.478, 10.983], [10.183, 8.895, 5.269], [1.781, 7.417, 13.491], [3.956, 0.282, 13.02], [3.979, 6.036, 12.382], [9.735, 4.653, 22.909], [7.836, 10.06, 17.191], [7.972, 4.704, 19.475], [10.209, 5.726, 11.662], [0.986, 0.518, 23.202], [6.235, 8.426, 24.299], [2.731, 3.18, 24.301], [6.235, 9.9, 22.91], [1.114, 10.404, 13.51], [9.736, 2.163, 20.598], [6.234, 1.928, 22.716], [1.074, 0.782, 20.99], [8.002, 8.566, 20.684], [4.483, 1.883, 24.674], [0.984, 1.888, 24.674], [4.413, 0.799, 21.055], [6.23, 2.229, 20.642], [9.734, 3.182, 24.301], [2.736, 9.903, 22.916], [9.717, 7.362, 20.546], [6.231, 3.179, 24.301], [3.522, 6.113, 15.021], [0.984, 7.136, 24.675], [9.738, 8.431, 24.303], [4.465, 10.02, 19.41], [2.735, 1.93, 22.716], [6.246, 0.795, 19.261], [4.484, 0.516, 23.201], [4.482, 5.765, 23.195], [7.95, 10.125, 19.356], [6.238, 7.177, 22.712], [2.71, 5.99, 19.152], [7.98, 1.884, 24.672], [1.037, 10.065, 19.276], [4.507, 6.049, 21.021], [2.771, 2.201, 20.592], [7.985, 7.133, 24.668], [0.984, 5.77, 23.198], [6.239, 7.413, 20.568], [0.98, 4.33, 24.728], [9.627, 3.518, 19.066], [1.036, 3.308, 20.72], [4.488, 3.36, 20.81], [4.483, 4.324, 24.722], [0.952, 4.749, 19.282], [0.935, 6.042, 21.02], [9.74, 1.932, 22.718], [2.735, 8.429, 24.301], [9.645, 8.689, 18.66], [7.967, 3.334, 20.946], [6.191, 8.778, 18.848], [8.006, 0.816, 21.079], [7.983, 4.326, 24.724], [7.999, 6.029, 21.064], [9.737, 9.903, 22.914], [0.863, 8.559, 20.657], [9.692, 5.988, 19.066], [6.234, 4.65, 22.909], [2.708, 7.42, 20.563], [9.718, 0.698, 19.201], [4.486, 7.131, 24.668], [2.733, 7.18, 22.714], [9.745, 7.182, 22.715], [0.775, 10.21, 17.181], [7.983, 5.765, 23.197], [2.75, 8.874, 19.078], [2.731, 4.652, 22.913], [7.984, 0.515, 23.201], [4.486, 9.573, 24.726], [7.983, 9.575, 24.727], [0.987, 9.578, 24.731], [4.534, 4.841, 19.31], [10.462, 5.315, 15.918], [2.9, 3.458, 18.869], [2.8, 0.905, 18.965], [6.089, 9.097, 16.749], [8.512, 1.808, 14.029], [4.797, 10.375, 17.37], [7.797, 7.773, 16.3], [7.799, 0.269, 13.863], [6.268, 3.537, 18.998], [5.131, 7.436, 16.616], [4.517, 4.779, 17.112], [0.058, 7.158, 16.315], [9.325, 8.616, 16.718], [0.371, 8.659, 13.333], [3.824, 2.269, 17.116], [10.093, 9.395, 15.086], [5.563, 9.798, 15.048], [2.181, 1.936, 15.606], [1.21, 0.312, 15.479], [0.923, 4.494, 17.223], [6.298, 6.034, 19.115], [4.532, 8.531, 20.817], [2.105, 1.508, 11.488], [7.249, 3.183, 14.56], [1.555, 2.795, 13.217], [2.903, 9.864, 15.278]]}, "structure_after_r2SCAN": {"cell_angstrom": [10.5, 10.5, 30.0], "elements": "Si Si Si O O Si O Si O O O O O Si O Si O Si O O O Si O O Si O O O O O Si Si Si O Si Si O Si O O O O Si O Si O O O O O Si Si O O O Si Si O O O Si O O Si O O O O O O O O O O Hf O Hf Hf Hf O O Hf O O O O O O Hf Hf O Hf Hf O O Hf Hf O O Hf Hf Hf O O O Hf O Hf O Hf Hf O O O O O Hf O O Hf O O O O O O O O O O Hf O O O O O Hf O O Hf O O O Hf Nb O O Nb Nb O O O O O O O Nb Nb La O O O Nb O O O O O La O", "tags": "01111111100001010101110111110010001100111110011111000000000100001001011121112222112112211221212212122121211122121112112211112121121122212122222111111111111111111111111111", "positions_angstrom": [[6.223, 4.49, 6.637], [6.046, 4.456, 9.75], [8.328, 2.547, 10.765], [3.792, 3.534, 13.007], [6.209, 5.664, 15.011], [1.146, 5.73, 10.763], [0.9, 5.043, 9.341], [4.962, 6.124, 15.955], [0.271, 8.95, 11.454], [4.187, 0.811, 5.987], [7.568, 8.087, 6.088], [6.368, 3.982, 8.165], [7.666, 4.291, 5.889], [3.483, 7.003, 13.548], [9.73, 7.758, 7.57], [3.293, 0.496, 11.513], [4.166, 2.169, 8.181], [4.233, 9.801, 14.173], [9.373, 4.705, 7.824], [8.939, 2.497, 12.282], [10.298, 1.766, 14.839], [7.554, 4.895, 14.599], [4.89, 8.663, 6.442], [8.064, 5.412, 13.124], [8.922, 6.48, 12.232], [6.165, 6.045, 10.077], [8.176, 7.138, 10.951], [6.598, 9.102, 10.561], [3.679, 10.112, 8.28], [10.27, 10.38, 7.297], [7.237, 10.275, 9.569], [9.988, 9.17, 8.311], [6.169, 7.696, 6.897], [6.127, 0.39, 8.462], [6.848, 7.529, 10.056], [3.788, 4.581, 11.816], [9.416, 6.224, 5.54], [9.2, 7.764, 6.035], [9.601, 3.132, 9.973], [2.144, 4.694, 11.504], [8.714, 5.099, 15.747], [9.382, 7.615, 13.308], [1.526, 8.718, 10.414], [8.571, 9.499, 8.988], [10.389, 3.931, 8.836], [4.349, 8.345, 13.497], [7.833, 1.064, 10.371], [7.118, 3.601, 10.626], [1.866, 7.137, 10.497], [0.768, 4.923, 14.301], [9.216, 4.729, 6.194], [3.746, 9.859, 6.66], [6.428, 7.874, 8.521], [5.076, 3.48, 6.032], [2.205, 9.547, 6.12], [0.645, 10.102, 5.964], [0.906, 2.618, 6.294], [0.977, 9.071, 8.931], [0.717, 1.18, 5.492], [4.581, 4.186, 10.444], [3.995, 2.358, 6.561], [5.842, 6.102, 6.599], [2.51, 2.918, 6.169], [4.596, 0.791, 8.943], [4.53, 0.892, 10.524], [0.59, 2.769, 7.914], [10.373, 3.712, 5.618], [2.789, 9.524, 10.976], [10.183, 8.895, 5.269], [1.893, 7.504, 13.432], [3.986, 0.377, 12.995], [4.061, 6.112, 12.33], [9.851, 4.93, 22.828], [7.95, 10.256, 17.094], [8.088, 4.946, 19.402], [10.27, 5.787, 11.615], [1.102, 0.795, 23.121], [6.351, 8.704, 24.218], [2.847, 3.457, 24.22], [6.351, 10.177, 22.829], [1.203, 10.465, 13.444], [9.85, 2.41, 20.512], [6.35, 2.205, 22.635], [1.189, 1.046, 20.91], [8.106, 8.831, 20.617], [4.599, 2.16, 24.593], [1.1, 2.165, 24.593], [4.531, 1.061, 20.966], [6.347, 2.477, 20.556], [9.85, 3.459, 24.22], [2.852, 10.18, 22.834], [9.828, 7.614, 20.467], [6.347, 3.456, 24.22], [3.652, 6.25, 14.972], [1.1, 7.413, 24.594], [9.854, 8.708, 24.222], [4.575, 10.267, 19.329], [2.851, 2.208, 22.635], [6.362, 1.036, 19.172], [4.6, 0.794, 23.12], [4.598, 6.042, 23.114], [8.063, 10.369, 19.274], [6.354, 7.454, 22.631], [2.825, 6.234, 19.078], [8.096, 2.161, 24.591], [1.157, 10.307, 19.214], [4.615, 6.316, 20.941], [2.887, 2.452, 20.515], [8.101, 7.411, 24.587], [1.1, 6.047, 23.117], [6.353, 7.668, 20.491], [1.096, 4.608, 24.647], [9.738, 3.753, 18.99], [1.152, 3.568, 20.642], [4.606, 3.621, 20.749], [4.599, 4.602, 24.641], [1.07, 4.995, 19.213], [1.052, 6.306, 20.937], [9.856, 2.21, 22.637], [2.851, 8.706, 24.22], [9.743, 8.898, 18.618], [8.083, 3.593, 20.874], [6.302, 9.009, 18.769], [8.119, 1.078, 20.987], [8.099, 4.603, 24.643], [8.12, 6.292, 20.978], [9.853, 10.18, 22.833], [0.976, 8.82, 20.59], [9.816, 6.227, 18.987], [6.35, 4.927, 22.828], [2.824, 7.67, 20.484], [9.834, 0.934, 19.119], [4.602, 7.409, 24.587], [2.849, 7.457, 22.633], [9.861, 7.459, 22.634], [0.855, 10.344, 17.12], [8.099, 6.042, 23.116], [2.865, 9.112, 19.007], [2.847, 4.93, 22.832], [8.1, 0.792, 23.12], [4.602, 9.85, 24.645], [8.099, 9.852, 24.646], [1.103, 9.856, 24.65], [4.652, 5.084, 19.254], [10.591, 5.456, 15.857], [3.027, 3.699, 18.808], [2.909, 1.141, 18.886], [6.207, 9.296, 16.687], [8.579, 1.895, 14.045], [4.908, 10.58, 17.288], [7.899, 7.923, 16.309], [7.881, 0.347, 13.899], [6.387, 3.775, 18.931], [5.256, 7.623, 16.546], [4.653, 4.986, 17.066], [0.155, 7.3, 16.276], [9.436, 8.764, 16.686], [0.458, 8.719, 13.313], [3.922, 2.527, 17.022], [10.191, 9.51, 15.037], [5.641, 9.945, 14.98], [2.302, 2.014, 15.518], [1.317, 0.4, 15.412], [1.06, 4.645, 17.162], [6.41, 6.278, 19.05], [4.65, 8.796, 20.74], [2.137, 1.574, 11.43], [7.318, 3.276, 14.596], [1.599, 2.866, 13.166], [2.975, 9.89, 15.231]]}, "run_times": ["melt and quench of 2 cells with the learned potential PET-MAD, 64 runs (170 atoms): 2,543 to 5,488 s each on 4 vCPUs (AMD EPYC, Intel Xeon).", "r²SCAN relaxation, 128 runs (170 atoms): 110 to 845 s each on 16 vCPUs (AMD EPYC, Intel Xeon).", "HSE06 single point, 4 runs (170 atoms): 463 to 545 s each on 16 vCPUs (AMD EPYC)."]}